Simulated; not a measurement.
{"formula": "CrSn(SO4)2", "space_group": "C2/m", "property": "orbital make-up of the electronic states", "method": {"name": "r²SCAN+U (U = 1 eV on Cr), with Löwdin's projections of the states", "program": "our DFT code", "known_error": "In our tests on eleven compounds of Cr to Ni, VASP's U, which acts on other orbitals than our DFT code's, gave the d states 1 to 9 points more of the valence edge, in one made the lowest empty state another band's, and moved the d states' centre up by up to 0.4 eV and the anion's p down by up to 0.6 in the five where those were compared, while another choice of orbitals often changes a share by 10 to 60% of itself."}, "notes": ["Our DFT code projects the states on free atoms' orbitals, made orthogonal by Löwdin's method, and our own script averages over energy, so counts and shares are approximate.", "A shell's centre is the mean energy of the middle 80% of its filled states, over all its element's atoms, and its marks are the means around their 10% and 90% points. Its count includes its share of the bonds, so a formally empty shell has one too.", "What a shell has below the lowest energy that is counted, as in the 2s bands of N, O and F, is left out, so its count can be short.", "Energies are from the valence-band top, and states are counted down to −12 eV, or −17 for Sn 5s. A shell may have gaps between its marks, so its centre is a mean and needn't be a level. Weight in a distant band can pull a mark far out, and the centre too.", "The U lowers the filled states of the shell that it acts on and raises the empty ones, so these figures depend on its size.", "The shares of the highest filled and the lowest empty state are means over any states that are degenerate with them. Those within 0.3 eV can differ, since a flatter band nearby can outweigh that state.", "The rest of the states lies in shells that aren't named, such as most elements' outer s, or in no orbital, as between the atoms. Most metals' empty p shells aren't projected on, so their neighbours' counts and shares take in part of that weight.", "These states are calculated without spin–orbit coupling, which would split Sn 5p.", "The remaining notes are on the crystal's structure and ground state.", "In our tests on oxides, the gap in r²SCAN with a U missed measured ones by 0.5 eV on average, and was about as often too wide as too narrow.", "r²SCAN+U can choose the wrong magnetic order, or give one to a crystal that really has none."], "caution": "The crystal's structure or ground state is in some doubt; see the notes after the results.", "structure": {"cell": {"a": 8.439, "b": 5.21, "c": 7.381, "beta": 91.99}, "sites": [["Cr", "2a", 0, 0, 0], ["Sn", "2c", 0, 0, 0.5], ["S", "4i", 0.3705, 0, 0.7748], ["O", "4i", 0.26, 0, 0.9194], ["O", "4i", 0.2975, 0, 0.59], ["O", "8j", 0.0241, 0.2663, 0.2109]], "relaxed_in": "r²SCAN+U (U = 1 eV on Cr)", "starting_structure": "a calculated one from the Alexandria database"}, "values": {"filled_shells": {"Cr 3d": {"electrons_per_atom": 4.3, "centre_eV": -1.88, "lower_mark_eV": -6.2, "upper_mark_eV": -0.1}, "Sn 5s": {"electrons_per_atom": 1.9, "centre_eV": -5.85, "lower_mark_eV": -10.0, "upper_mark_eV": -2.8}, "Sn 5p": {"electrons_per_atom": 0.7, "centre_eV": -6.67, "lower_mark_eV": -9.6, "upper_mark_eV": -4.2}, "S 3p": {"electrons_per_atom": 1.2, "centre_eV": -9.15, "lower_mark_eV": -9.9, "upper_mark_eV": -6.4}, "O 2p": {"electrons_per_atom": 4.7, "centre_eV": -5.84, "lower_mark_eV": -9.4, "upper_mark_eV": -3.5}}, "shares_within_0.3_eV_of_the_valence_band_top_percent": {"Cr 3d": 78, "O 2p": 11, "S 3p": 1, "Sn 5p": 1, "the rest": 9}, "shares_within_0.3_eV_of_the_conduction_band_bottom_percent": {"Cr 3d": 65, "Sn 5p": 14, "O 2p": 8, "S 3p": 2, "the rest": 11}, "shares_of_the_highest_filled_state_percent": {"Cr 3d": 76, "O 2p": 14, "Sn 5s": 1, "the rest": 8}, "shares_of_the_lowest_empty_state_percent": {"Cr 3d": 58, "Sn 5p": 21, "O 2p": 6, "S 3p": 2, "the rest": 14}}, "ground_state": {"method": "r²SCAN+U", "program": "our DFT code", "energy_above_hull_meV_per_atom": 171, "magnetic_order": "antiferromagnetic"}, "notes_on_the_results": {"notes": ["The remaining notes are on the crystal's structure and ground state.", "The electrons with a U may settle in several states, and this is the lowest that a search found in this cell."]}, "run_times": {"this_property": ["Our DFT code, r²SCAN+U single point with density of states (24 atoms, 96 k-points, 768-point k-mesh for the density of states, spin-polarised): 78 s on 16 vCPUs (AMD EPYC)."]}}